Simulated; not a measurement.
{"formula": "MgCr2Sb2(PO4)4", "space_group": "P-1", "property": "magnetic ordering temperature, exchange couplings and magnons", "method": {"name": "r²SCAN+U (U = 1 eV on Cr) fit to collinear orders' energies, with a classical Monte Carlo", "program": "The DFT code and UppASD 6.0.2", "known_error": "On oxides and fluorides with a U it was mostly too low, and came within a quarter of the measured ordering temperature for 7 of 9 in our first test but only 1 of 11 in a second, where it gave 0.1 to 2 times the measured one, and it was far too high for a ferromagnetic iodide."}, "notes": ["These values belong to the calculated collinear order, which may well not be the real one, and another order would have others.", "The couplings are from the energies of collinear orders, with the relaxed crystal held. 22 runs were made, in cells of up to 50 atoms. The k-meshes have 16 to 30 points.", "The model leaves out anisotropy, which can hold a collinear order against a small gain.", "The Curie–Weiss temperature is much rougher than an ordering temperature, and can have the wrong sign where couplings compete.", "A coupling's neighbours are the number of such pairs that an atom of its first site has, on average.", "With the same couplings, quantum spins S would have mean-field and Curie–Weiss temperatures (S + 1)/S times as large as these classical ones.", "With a U the couplings and magnons may still be too strong. Classical spins order too low, which can hide that in the temperature.", "The values leave out spin–orbit coupling.", "The remaining notes are on the crystal's structure and ground state.", "In our tests on oxides, the gap in r²SCAN with a U missed measured ones by 0.5 eV on average, and was about as often too wide as too narrow.", "r²SCAN+U can choose the wrong magnetic order, or give one to a crystal that really has none."], "caution": "Some of these results are doubtful; see the notes after them.", "values": {"curie_temperature_K": null, "mean_field_temperature_K": null, "curie_weiss_temperature_K": 3.0, "model_keeps_the_order": false, "magnon_bandwidth_meV": null, "mean_spins_with_what_they_induce_μB": {"Cr": 4.0}, "chief_couplings": [{"pair": "Cr–Cr", "distance_Å": 4.82, "neighbours": 2, "J_meV": -0.02}, {"pair": "Cr–Cr", "distance_Å": 5.31, "neighbours": 1, "J_meV": 0.2}, {"pair": "Cr–Cr", "distance_Å": 5.4, "neighbours": 1, "J_meV": -0.2}, {"pair": "Cr–Cr", "distance_Å": 6.45, "neighbours": 2, "J_meV": 0.46}, {"pair": "Cr–Cr", "distance_Å": 6.58, "neighbours": 1, "J_meV": -0.01}, {"pair": "Cr–Cr", "distance_Å": 6.6, "neighbours": 1, "J_meV": -0.04}, {"pair": "Cr–Cr", "distance_Å": 7.19, "neighbours": 1, "J_meV": 0.01}, {"pair": "Cr–Cr", "distance_Å": 7.99, "neighbours": 1, "J_meV": 0.0}, {"pair": "Cr–Cr", "distance_Å": 8.01, "neighbours": 2, "J_meV": -0.04}, {"pair": "Cr–Cr", "distance_Å": 8.23, "neighbours": 1, "J_meV": 0.0}, {"pair": "Cr–Cr", "distance_Å": 8.9, "neighbours": 1, "J_meV": 0.0}]}, "structure": {"cell": {"a": 4.815, "b": 6.451, "c": 11.058, "alpha": 83.92, "beta": 88.45, "gamma": 89.41}, "sites": [["Mg", "1a", 0, 0, 0], ["Cr", "2i", 0.1021, 0.7893, 0.3097], ["Sb", "2i", 0.4928, 0.6674, 0.7808], ["P", "2i", 0.0449, 0.2599, 0.3946], ["P", "2i", 0.4056, 0.1862, 0.8683], ["O", "2i", 0.0876, 0.2291, 0.5284], ["O", "2i", 0.1882, 0.463, 0.3314], ["O", "2i", 0.204, 0.0981, 0.3222], ["O", "2i", 0.2681, 0.738, 0.6319], ["O", "2i", 0.2663, -0.0208, 0.843], ["O", "2i", 0.2802, 0.2349, -0.0101], ["O", "2i", 0.322, 0.3544, 0.7639], ["O", "2i", 0.2727, 0.8257, 0.1344]], "relaxed_in": "r²SCAN+U (U = 1 eV on Cr)", "starting_structure": "a calculated one from the Materials Project"}, "ground_state": {"method": "r²SCAN+U", "program": "dft", "energy_above_hull_meV_per_atom": 123, "magnetic_order": "ferromagnetic", "kind_of_order_is_decided_in_this_method": false}, "notes_on_the_results": {"notes": ["They are fitted to E = −Σ J e·e over pairs of unit vectors, so a positive J favours parallel spins. There are 11 couplings, out to 8.9 Å, which take in those of longer bonds. The fit has no separate term for 3 bonds within that reach, the shortest at 7.71 Å, so their couplings are either missing or taken in by others. The fit misses the energies by 0.00 meV per spin, where those energies span 1.2 meV per spin. One of the orders lies 0.15 meV per spin below the calculated order.", "All of one atom's couplings add up to: Cr +0.79 meV.", "Cooled in UppASD, the model ends in a spiral or canted state, 0.15 meV per spin below this order. That gain is 27.1% of the cooled state's energy. In that state the Cr–Cr pairs at 6.60 Å that are parallel in this order have a mean cosine of −1.00, and the Cr–Cr pairs at 8.01 Å that are parallel in this order have a mean cosine of −0.97.", "In a classical Monte Carlo (UppASD) the cooled state orders at 1.7 K, against 4.2 K in mean field. Since that state isn't the collinear order that was calculated, neither of its temperatures is given as a value. In one direction the order has next to no stiffness, so the Monte Carlo's figure depends much on the shape of the sample that was simulated, and isn't given as a value.", "The remaining notes are on the crystal's structure and ground state.", "The magnetic order is undecided, since the lowest states are too close to rank with confidence."]}, "run_times": {"this_property": ["r²SCAN+U single point, 22 runs (spin-polarised): from 11 s (25 atoms, 30 k-points) to 27 s (50 atoms, 16 k-points) on 16 vCPUs (AMD EPYC), summing to 6.9 min.", "UppASD, classical Heisenberg Monte Carlo temperature scan with the model's ground state (2 spins and 14 couplings per cell, supercells of some thousands of spins): 2.3 min on 16 vCPUs (AMD EPYC).", "Together these used 2.5 vCPU-hours."]}}